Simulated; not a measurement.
{"formula": "CuFeS2", "space_group": "I-42d", "property": "relaxed structure and ground state", "method": {"name": "B3LYP", "program": "dft", "in_general": "The crystal is relaxed with density functional theory in a plane-wave PAW code, using B3LYP, a hybrid functional that was fitted to molecules, with a fifth of exact exchange, with spin. DFT starts from a learned potential's guess (PET-MAD or PET-OMat) where that lies near the starting structure, and from the starting structure too where the guess goes far. A few collinear magnetic orders are tried wherever a moment survives, and the relaxation keeps the starting symmetry unless such an order lowers it. All this is at 0 K, for perfectly ordered crystals, without zero-point energy, spin–orbit coupling, a Hubbard U or long-range dispersion forces. Here r²SCAN relaxes each crystal first and searches its magnetic orders. B3LYP then relaxes it again on a coarser k-mesh, and its energy is corrected to the usual mesh by the change that r²SCAN shows between the two. In HSE06, where we tested it, that leaves an error of about 2 meV per atom in an insulator, and up to 20 in a metal. Where both functionals give a crystal no moments and a gap of over 0.15 eV, and r²SCAN shows that the coarser mesh displaces its structure, that is corrected in the same way."}, "caution": "Some of these results are doubtful; see the notes after them.", "values": {"volume_Å3_per_atom": 19.41, "density_g_per_cm3": 3.92, "formation_energy_eV_per_atom": -0.627, "band_gap_eV": 1.78, "least_direct_gap_eV": 1.96, "magnetic_order": "antiferromagnetic", "net_spin_moment_μB_per_formula_unit": 0.0, "largest_atomic_spin_moment_μB": 3.61}, "structure": {"cell": {"a": 5.405, "c": 10.632}, "sites": [["Cu", "4a", 0, 0, 0], ["Fe", "4b", 0, 0, 0.5], ["S", "8d", 0.2616, 0.25, 0.125]], "relaxed_in": "B3LYP", "starting_structure": "a measured one from the Crystallography Open Database", "before_relaxation": {"space_group": "I-42d", "cell": {"a": 5.289, "c": 10.422}, "sites": [["Cu", "4a", 0, 0, 0], ["Fe", "4b", 0, 0, 0.5], ["S", "8d", 0.2574, 0.25, 0.125]]}}, "measured": ["Measured at an unlisted temperature: a = 5.289 Å and c = 10.422 Å (Elliot, Acta Crystallographica B, 2010; COD 2104742). The relaxed volume is 6.5% larger. In the measured cell, the relaxed fractional coordinates put every atom within 0.03 Å of its measured place."], "notes_on_the_results": {"notes": ["Relaxed CuFeS₂: space group I-42d, 8 atoms in the primitive cell, 19.41 Å³ per atom, 3.92 g/cm³", "Neighbours: Cu has 4 S at 2.36 Å [CuS₄ tetrahedron]. Fe has 4 S at 2.29 Å [FeS₄ tetrahedron]. S has 2 Fe at 2.29 Å and 2 Cu at 2.36 Å. The shortest Cu–Cu distance is 3.79 Å, Cu–Fe 3.79 Å and Fe–Fe 3.79 Å.", "Formation energy: −0.627 eV per atom, from fcc Cu (space group Fm-3m), ferromagnetic bcc Fe (space group Im-3m) and orthorhombic S₈ (space group Fddd).", "Magnetism: antiferromagnetic, with no net moment. Spins are opposed in all of the Fe–Fe pairs at 3.79 Å and in none at 5.41 Å. The spins form alternating (001) layers, 2.7 Å apart. The moments within atomic spheres, whose radii are about 0.4 of each atom's shortest bond and so grow with it, are Fe ±3.61 μB. r²SCAN searched the magnetic orders from 11 collinear starts, and its best with opposed spins was then relaxed in B3LYP, as were parallel spins. In B3LYP it lies 399 meV per Fe below them, give or take 80 on these k-meshes. Only one of the two has a gap, so they may differ in the state of their orbitals and not just in the coupling of their spins. So that difference isn't given as the energy between orders. In r²SCAN itself, the best order with opposed spins lies 392 meV per Fe below parallel spins.", "r²SCAN had relaxed the crystal to 18.00 Å³ per atom.", "In our tests HSE06 gave gaps of over 1 eV to several magnetic chalcogenides of V to Ni that may really be metals. So this one's gap may be false too, and its energy and structure are less sure than usual.", "Band gap (B3LYP): 1.78 eV, indirect, from the zone-boundary point k = (0.5, 0.5, 0) to the zone-boundary point k = (0, 0, 1). The least direct gap is 1.96 eV, at the zone-boundary point k = (0.5, 0.5, 0). On this structure r²SCAN's gap is 0.53 eV, and its least direct gap is 0.76 eV. Here k is in the reciprocal axes of the conventional cell."], "on_the_method": {"caveats": ["In our tests HSE06 gave gaps of over 1 eV to several magnetic chalcogenides of V to Ni that may really be metals. So this one's gap may be false too, and its energy and structure are less sure than usual."]}}, "run_times": {"this_calculation": ["r²SCAN single point, 17 runs (8 atoms): from 5 s (245 k-points, light settings) to 41 s (600 k-points, spin-polarised) on 4 vCPUs (AMD EPYC), summing to 5.7 min.", "r²SCAN single point, 5 runs (spin-polarised): from 19 s (8 atoms, 600 k-points) to 98 s (16 atoms, 128 k-points, light settings) on 16 vCPUs, summing to 4.3 min.", "r²SCAN relaxation, 4 runs (spin-polarised): from 33 s (8 atoms, 147 k-points, 5 steps) to 1.8 min (16 atoms, 60 k-points, 6 steps) on 16 vCPUs (AMD EPYC), summing to 4.4 min.", "B3LYP single point, 5 runs (8 atoms, 75 k-points, spin-polarised): 56 s to 1.9 min each on 16 vCPUs (AMD EPYC), summing to 6.7 min.", "PBEsol+U single point, 3 runs (8 atoms, 16 k-points, spin-polarised): 3 to 7 s each on 4 vCPUs, summing to 14 s.", "PBEsol+U search for the lowest filling of the orbitals (8 atoms, 16 k-points, spin-polarised, light settings): 17 s on 4 vCPUs (AMD EPYC).", "B3LYP relaxation, 2 runs (8 atoms, 75 k-points, spin-polarised, 5 steps): 5.1 to 9.1 min each on 16 vCPUs.", "r²SCAN single point with band energies (8 atoms, 245 k-points, bands at 127 k-points, spin-polarised): 26 s on 16 vCPUs (AMD EPYC).", "r²SCAN single point with band energies (8 atoms, 245 k-points, bands at 8 k-points, spin-polarised): 38 s on 4 vCPUs (AMD EPYC).", "B3LYP single point with band energies (8 atoms, 75 k-points, bands at 6 k-points, spin-polarised): 85 s on 16 vCPUs (AMD EPYC).", "Together these used 8.8 vCPU-hours."]}}